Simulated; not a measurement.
{"formula": "RbRhTeO6", "space_group": "P312", "property": "relaxed structure and formation energy", "method": {"name": "r²SCAN", "program": "dft", "known_error": "On oxides and halides in our tests, it missed measured formation enthalpies by 0.07 eV per atom and volumes by 1% on average. Its competing phases and elements may have used any of our builds. Put on one zero, their energies agreed within 0.13 meV per atom in nine of ten, but about one magnetic run in fifty ended in another state."}, "notes": ["A learned potential took the relaxation's first steps, and DFT finished it. No distortion of lower symmetry was looked for, except any that an order of spins or orbitals brings, so the crystal may be unstable against one.", "The values with spin–orbit coupling rest on a further run, with no atom moved and the spins started along c. All the others leave it out.", "The hull is built from a list of measured and predicted phases of these elements, in the same method. Most of those were relaxed by a learned potential and then loosely by DFT, which in a few left the potential's cell as it was.", "In our tests the cohesive energies of 22 transition metals missed by 0.4 eV per atom on average, and a compound carries its elements' errors in proportion.", "The formation energy is relative to bcc Rb, fcc Rh, trigonal Te and O₂ molecules.", "Our list of phases has no other structure of this formula, so none was compared.", "Its gap is called direct or indirect in the zone of the magnetic cell, which is twice as large as the crystal's primitive cell and folds its bands.", "The magnetic orders were compared without spin–orbit coupling, which is strong on Rh, and can change which is lowest.", "r²SCAN can choose the wrong magnetic order, or give one to a crystal that really has none."], "caution": "Some of these results are doubtful; see the notes after them.", "values": {"formation_energy_eV_per_atom": -1.116, "energy_above_hull_meV_per_atom": 50, "cohesive_energy_eV_per_atom": 3.95, "band_gap_eV": 0.48, "gap_is_direct": false, "least_direct_gap_eV": 0.58, "density_g_per_cm3": 4.59, "volume_Å3_per_atom": 16.55, "magnetic_order": "antiferromagnetic", "kind_of_order_is_decided_in_this_method": true, "net_moment_μB_per_formula_unit": 0.0, "formation_energy_with_spin_orbit_eV_per_atom": -1.109, "band_gap_with_spin_orbit_eV": 0.46, "dimensions_of_bonding": 3, "is_polar": false, "nearest_neighbours_Å": {"Te–O": 1.94, "Rh–O": 1.96, "Rb–O": 2.9}, "neighbours": {"Rb": "6 O at 2.90 Å", "Rh": "6 O at 1.96 Å [RhO₆ octahedron, angles 79 to 100°]", "Te": "6 O at 1.94 Å [TeO₆ octahedron, angles 80 to 100°]", "O": "1 Te at 1.94 Å, 1 Rh at 1.96 Å (Te–O–Rh 101°) and 1 Rb at 2.90 Å"}, "lowest_mixture_of_other_formulas": [{"formula": "Rb2RhTe3O12", "space_group": "R-3m", "share_of_atoms": 0.588, "formation_energy_eV_per_atom": -1.26, "structure_is_by_analogy": true}, {"formula": "RbRh4O8", "space_group": "C2/m", "share_of_atoms": 0.255, "formation_energy_eV_per_atom": -1.115, "structure_is_by_analogy": true}, {"formula": "Rb2TeO4", "space_group": "P4_122", "share_of_atoms": 0.091, "formation_energy_eV_per_atom": -1.517, "structure_is_by_analogy": true}, {"formula": "O2", "space_group": "C2/m", "share_of_atoms": 0.065, "formation_energy_eV_per_atom": -0.028, "structure_is_from": "the Materials Project"}], "energy_above_that_mixture_meV_per_atom": 50}, "structure": {"cell": {"a": 5.2, "c": 6.361}, "sites": [["Rb", "1a", 0, 0, 0], ["Rh", "1d", "1/3", "2/3", 0.5], ["Te", "1f", "2/3", "1/3", 0.5], ["O", "6l", 0.3897, 0.0018, 0.6734]], "relaxed_in": "r²SCAN", "before_relaxation": {"source": "a calculated one from the Alexandria database", "space_group": "P312", "cell": {"a": 5.279, "c": 6.444}, "sites": [["Rb", "1a", 0, 0, 0], ["Rh", "1d", "1/3", "2/3", 0.5], ["Te", "1f", "2/3", "1/3", 0.5], ["O", "6l", 0.3872, 0.0018, 0.6735]]}}, "notes_on_the_results": {"notes": ["Through its 6 O, Rh shares edges with 3 Te. Through its 6 O, Te shares edges with 3 Rh. That count leaves out Rb.", "Without a U, the gap in r²SCAN of a compound with moments on an open d shell can be several times too narrow."]}, "run_times": {"relaxation_and_ground_state": ["The learned potential PET-MAD, first guess at the structure, which DFT may not use (9 atoms): 14 s on 4 vCPUs (AMD EPYC).", "r²SCAN single point, 10 runs: from 5 s (9 atoms, 150 k-points, light settings) to 30 s (9 atoms, 324 k-points, spin-polarised) on 4 vCPUs, summing to 2.3 min.", "r²SCAN single point, 4 runs (spin-polarised): from 10 s (18 atoms, 96 k-points, light settings) to 27 s (36 atoms, 48 k-points, light settings) on 16 vCPUs, summing to 62 s.", "r²SCAN relaxation, 2 runs (spin-polarised): 14 s (9 atoms, 150 k-points, 7 steps) and 23 s (18 atoms, 72 k-points, 5 steps) on 16 vCPUs (Intel Xeon).", "r²SCAN single point with band energies, 3 runs (18 atoms, spin-polarised): from 13 s (40 k-points, bands at 15 k-points) to 49 s (162 k-points, bands at 40 k-points) on 16 vCPUs, summing to 96 s.", "r²SCAN+SOC single point with band energies (18 atoms, 40 k-points, bands at 15 k-points): 15 s on 16 vCPUs (AMD EPYC).", "Together these used 66 vCPU-minutes."]}}